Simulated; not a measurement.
{"formula": "KTaO3", "space_group": "Pm-3m", "property": "relaxed structure and ground state", "method": {"name": "RPBE", "program": "dft", "in_general": "The crystal is relaxed with density functional theory in a plane-wave PAW code, using RPBE, a GGA functional, with spin. DFT starts from a learned potential's guess (PET-MAD or PET-OMat) where that lies near the starting structure, and from the starting structure too where the guess goes far. A few collinear magnetic orders are tried wherever a moment survives, and the relaxation keeps the starting symmetry unless such an order lowers it. All this is at 0 K, for perfectly ordered crystals, without zero-point energy, spin–orbit coupling, a Hubbard U or long-range dispersion forces."}, "structure": {"cell": {"a": 4.055}, "sites": [["K", "1a", 0, 0, 0], ["Ta", "1b", 0.5, 0.5, 0.5], ["O", "3c", 0, 0.5, 0.5]], "relaxed_in": "RPBE", "starting_structure": "a measured one from the Crystallography Open Database", "before_relaxation": {"space_group": "Pm-3m", "cell": {"a": 3.988}, "sites": [["K", "1a", 0, 0, 0], ["Ta", "1b", 0.5, 0.5, 0.5], ["O", "3c", 0, 0.5, 0.5]]}}, "values": {"volume_Å3_per_atom": 13.34, "density_g_per_cm3": 6.67, "formation_energy_eV_per_atom": -2.474, "band_gap_eV": 2.16, "least_direct_gap_eV": 2.78, "magnetic_order": "none"}, "measured": ["Measured at 298 K: a = 3.988 Å (Zhurova et al., Acta Crystallographica B, 2000; COD 2102087). The relaxed volume is 5.1% larger."], "notes_on_the_results": {"notes": ["Relaxed KTaO₃: space group Pm-3m, 5 atoms in the primitive cell, 13.34 Å³ per atom, 6.67 g/cm³", "Neighbours: K has 12 O at 2.87 Å [KO₁₂ cuboctahedron]. Ta has 6 O at 2.03 Å [TaO₆ octahedron]. O has 2 Ta at 2.03 Å (180° apart) and 4 K at 2.87 Å. The shortest K–Ta distance is 3.51 Å.", "Formation energy: −2.474 eV per atom, from bcc K (space group Im-3m), bcc Ta (space group Im-3m) and O₂ molecules.", "Magnetism: no moments survive from a start with parallel spins.", "Band gap (RPBE): 2.16 eV, indirect, from R to Γ. The least direct gap is 2.78 eV, at Γ."]}, "run_times": {"this_calculation": ["RPBE single point, 2 runs (5 atoms): 1 s (128 k-points, spin-polarised) and 1 s (9×9×9 k-mesh) on 4 vCPUs (AMD EPYC).", "RPBE relaxation (5 atoms, 128 k-points, 5 steps): 5 s on 4 vCPUs (AMD EPYC).", "RPBE single point with band energies, 2 runs (5 atoms, 128 k-points): 1 s (bands at 49 k-points) and 1 s (bands at 4 k-points) on 4 vCPUs.", "Together these used 36 vCPU-seconds."]}}